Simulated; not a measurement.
{"material": "amorphous Si₁₈Se₈₂", "family": "selector and phase-change alloys", "design": {"base": "Se", "second": "Si", "second_percent": 18, "third": null, "third_percent": 0, "fourth": null, "fourth_percent": 0}, "nominal_atomic_percent": {"Se": 82.0, "Si": 18.0}, "method": "One cell of this glass, which learned potentials quenched from the melt and DFT then relaxed. One cell's values scatter about the glass's. The melts were cooled under a load, which was chosen to bring six trial glasses near their measured densities. So fast a quench leaves more disorder than a real glass has, and the composition may really crystallise or unmix. VASP then calculated the cells in r²SCAN+rVV10 at one k-point, without spin. A cell counts as relaxed if no force is over 0.15 eV/Å. A learned potential proposes how the ions follow a strain or a field, and directions in which it slides are pinned. That can leave one cell's modulus a fifth too high. The moduli are Voigt's averages, an upper bound. Neighbours are counted within 0.4 Å of the sum of their covalent radii but not across four-membered rings, and their means are over the atoms. The mean bond length averages each kind of bond's median. The formation energy is from the elements' crystals and molecules, whose runs had their own cutoff and k-meshes, with no correction. The electrons' responses are plain r²SCAN's. The spectrum is of independent electrons on a finer mesh, with the empty bands raised by HSE06's shift. Tauc's line is fitted where α is 100,000 to 400,000 per cm. The index is at 1550 nm, from that spectrum alone. The index leaves out the defects' absorption, below the Tauc gap or under 0.25 eV in r²SCAN. A nearly gapless cell's index can be a fifth from the others'.", "check_against_measurements": {"summary": "Against measurements on chalcogenide films and glasses, this method's mean error, and its root-mean-square error in a change, were: density 3% low and 4% (32 cases, and 1 with no value); Young's modulus 14% low and 20% (32 cases); index 7% high and 11% (18 cases); dielectric constant κ 4% high and 24% (8 cases, and 2 with no value); Tauc gap 22% low and 29% (27 cases). Over amorphous materials of all sorts, they were 1% high and 2% for 50 bond lengths, and 1% high and 13% for 53 coordination numbers. Between like materials the Tauc gap did no better than predicting no change. There were too few cases to judge dielectric constant κ. No formation energy or thermal conductivity was compared.", "properties": {"density": {"bar": "met", "least_change_taken_as_resolved": "10%"}, "Young's modulus": {"bar": "missed, with an error in a change of 20%, against a bar of 13% and 44% for predicting no change", "least_change_taken_as_resolved": "22%"}, "refractive index": {"bar": "missed, with an error in a change of 11%, against a bar of 3.5% and 22% for predicting no change", "least_change_taken_as_resolved": "13%"}, "mean bond length": {"bar": "missed, with an error in a change of 2.7% among films, against a bar of 2% and 22% for predicting no change", "least_change_taken_as_resolved": "4%"}, "mean coordination number": {"bar": "missed, with an error in a change of 13% (15% among films), against a bar of 10% and 69% for predicting no change", "least_change_taken_as_resolved": "17%"}}, "failed": {"Tauc gap, between like materials": "an error in a change of 29%, against a bar of 9% and 24% for predicting no change"}}, "atoms_in_the_cell": {"Se": 82, "Si": 18}, "density_g_per_cm3": 3.745, "youngs_modulus_gpa": 10.444, "mean_coordination": 2.36, "mean_bond_length_angstrom": 2.321, "formation_energy_ev_per_atom": -0.187, "bulk_modulus_gpa": 9.801, "shear_modulus_gpa": 3.949, "failures": [], "structure_from_the_learned_potential": {"cubic_cell_side_angstrom": 14.545, "positions_angstrom": {"Se": [[2.29, 9.209, 3.138], [8.18, 6.963, 12.815], [3.32, 3.787, 1.105], [8.04, 10.942, 9.989], [7.855, 1.789, 12.116], [10.899, 3.049, 7.051], [12.72, 14.192, 13.325], [2.245, 12.691, 4.409], [12.632, 7.594, 13.045], [7.207, 11.55, 7.902], [5.317, 6.007, 6.102], [5.991, 13.637, 13.761], [3.513, 10.255, 6.64], [13.36, 8.248, 2.072], [9.855, 7.164, 5.401], [4.182, 8.657, 0.159], [1.207, 5.778, 2.809], [11.029, 10.392, 0.231], [13.68, 13.708, 6.264], [14.026, 9.759, 10.39], [5.31, 11.529, 2.204], [4.541, 1.774, 12.543], [1.736, 7.464, 12.542], [2.85, 10.649, 11.646], [9.485, 4.196, 2.431], [1.542, 3.722, 11.988], [9.51, 14.514, 0.294], [11.016, 9.142, 5.761], [10.95, 2.596, 9.326], [7.43, 10.416, 13.807], [6.645, 2.271, 1.096], [10.551, 13.536, 10.553], [10.705, 0.275, 8.657], [12.792, 0.142, 2.888], [1.934, 13.844, 13.349], [4.765, 5.407, 13.33], [11.933, 13.494, 4.644], [13.734, 11.563, 7.164], [13.139, 2.564, 6.335], [5.23, 8.214, 10.882], [10.272, 4.16, 13.082], [0.197, 10.558, 14.112], [12.513, 4.281, 13.582], [9.494, 10.74, 4.931], [0.126, 2.042, 0.619], [8.648, 1.278, 4.195], [12.65, 4.525, 1.404], [7.558, 6.889, 0.555], [11.665, 6.574, 2.013], [1.65, 7.053, 6.259], [6.461, 9.538, 2.767], [11.058, 10.969, 12.468], [0.458, 6.328, 9.524], [5.201, 2.43, 4.829], [10.187, 1.822, 12.506], [1.596, 2.067, 4.114], [13.749, 0.503, 11.368], [2.97, 13.42, 8.185], [13.249, 4.422, 4.837], [8.568, 6.884, 7.355], [11.348, 6.144, 9.836], [8.261, 13.071, 10.946], [10.536, 2.646, 3.855], [1.187, 4.06, 9.684], [4.356, 4.407, 9.733], [13.061, 6.145, 8.249], [5.629, 13.341, 5.581], [8.483, 13.086, 1.956], [14.302, 13.078, 1.86], [7.713, 3.338, 7.294], [0.832, 13.397, 11.267], [3.421, 0.311, 1.413], [6.685, 4.88, 10.189], [14.325, 10.039, 5.442], [2.155, 4.734, 6.311], [7.136, 1.094, 7.837], [9.098, 12.243, 6.661], [3.21, 1.091, 7.412], [10.571, 8.38, 10.01], [7.799, 4.947, 3.973], [6.517, 7.886, 6.882], [4.66, 6.397, 3.891]], "Si": [[3.681, 8.67, 12.468], [3.62, 12.496, 6.213], [7.499, 0.777, 14.145], [3.844, 3.883, 11.899], [6.887, 12.133, 0.667], [6.185, 6.364, 11.817], [6.418, 8.878, 0.584], [4.536, 2.022, 0.308], [12.959, 9.217, 0.063], [0.928, 4.229, 4.453], [0.916, 9.566, 12.174], [5.294, 0.868, 6.491], [1.946, 10.518, 4.977], [12.102, 9.161, 11.505], [7.396, 2.978, 5.051], [2.028, 2.065, 1.87], [0.062, 14.373, 0.02], [2.501, 7.154, 4.134]]}}, "structure_relaxed_by_dft": {"cubic_cell_side_angstrom": 14.574, "positions_angstrom": {"Se": [[2.314, 9.225, 3.225], [8.129, 7.028, 12.955], [3.367, 3.802, 1.158], [8.216, 10.881, 10.115], [7.889, 1.825, 12.089], [10.854, 3.019, 7.028], [12.766, 14.244, 13.335], [2.22, 12.702, 4.608], [12.626, 7.62, 13.099], [7.382, 11.286, 7.973], [5.367, 5.978, 6.089], [5.99, 13.71, 13.697], [3.658, 10.225, 6.691], [13.407, 8.265, 2.062], [10.127, 6.968, 5.791], [4.095, 8.773, 0.112], [1.198, 5.781, 2.871], [11.04, 10.417, 0.282], [13.453, 13.562, 6.011], [13.924, 9.817, 10.387], [5.178, 11.689, 2.142], [4.583, 1.87, 12.532], [1.707, 7.548, 12.48], [2.782, 10.741, 11.561], [9.387, 4.256, 2.322], [1.513, 3.756, 12.015], [9.518, 14.539, 0.236], [11.23, 8.954, 6.275], [10.924, 2.61, 9.322], [7.399, 10.468, 13.864], [6.67, 2.269, 1.087], [10.619, 13.585, 10.624], [10.791, 0.256, 8.7], [12.8, 0.151, 2.785], [1.956, 13.989, 13.277], [4.679, 5.517, 13.374], [11.771, 13.335, 4.283], [13.601, 11.551, 7.119], [13.017, 2.445, 6.163], [5.225, 8.279, 10.902], [10.306, 4.132, 13.051], [0.149, 10.636, 14.069], [12.556, 4.345, 13.532], [9.814, 10.497, 5.169], [0.138, 2.1, 0.605], [8.753, 1.388, 4.22], [12.718, 4.577, 1.325], [7.424, 6.964, 0.64], [11.703, 6.598, 1.983], [1.725, 7.007, 6.322], [6.31, 9.709, 2.795], [10.984, 10.967, 12.551], [0.423, 6.345, 9.482], [5.239, 2.402, 4.767], [10.228, 1.784, 12.475], [1.588, 2.039, 4.108], [13.754, 0.634, 11.414], [3.155, 13.434, 8.292], [13.295, 4.435, 4.875], [8.551, 6.745, 7.536], [11.35, 6.069, 9.919], [8.324, 13.053, 10.985], [10.583, 2.806, 3.724], [1.196, 4.099, 9.699], [4.335, 4.499, 9.754], [13.02, 6.074, 8.267], [5.726, 13.309, 5.61], [8.439, 13.187, 1.929], [14.449, 13.2, 1.848], [7.652, 3.392, 7.322], [0.839, 13.602, 11.191], [3.422, 0.323, 1.353], [6.658, 4.931, 10.268], [14.439, 9.914, 5.582], [2.234, 4.682, 6.339], [7.225, 1.085, 7.728], [9.254, 12.084, 6.759], [3.276, 1.033, 7.369], [10.532, 8.294, 10.072], [7.845, 5.034, 3.974], [6.615, 7.849, 6.836], [4.688, 6.37, 3.881]], "Si": [[3.638, 8.787, 12.439], [3.726, 12.479, 6.309], [7.515, 0.809, 14.121], [3.809, 3.965, 11.923], [6.825, 12.231, 0.651], [6.153, 6.435, 11.895], [6.319, 8.984, 0.621], [4.562, 2.052, 0.287], [12.983, 9.271, 0.069], [0.951, 4.207, 4.506], [0.852, 9.646, 12.125], [5.359, 0.841, 6.428], [2.007, 10.499, 5.109], [12.047, 9.167, 11.56], [7.42, 3.046, 5.05], [2.039, 2.078, 1.864], [0.104, 14.462, 14.55], [2.533, 7.147, 4.183]]}}, "run_times": ["melt and quench on a learned NEP in LAMMPS, and an anneal on PET-MAD-S 1.6, 6 runs (100 atoms): 1,277 to 1,557 s each on 4 vCPUs (AMD EPYC).", "r²SCAN+rVV10 relaxation in VASP, 6 runs (100 atoms): 349 to 2,052 s each on 16 vCPUs (AMD EPYC, Intel Xeon).", "r²SCAN response to a field in VASP, 4 runs (100 atoms): 1,764 to 2,691 s each on 16 vCPUs (AMD EPYC).", "r²SCAN+rVV10 force constants in VASP, 4 runs (100 atoms): 453 to 667 s each on 16 vCPUs (AMD EPYC, Intel Xeon).", "r²SCAN+rVV10 elastic constants in VASP, 6 runs (100 atoms): 716 to 1,520 s each on 16 vCPUs (AMD EPYC).", "HSE06 levels in VASP, 4 runs (100 atoms): 195 to 295 s each on 16 vCPUs (AMD EPYC).", "r²SCAN optical spectrum in VASP, 4 runs (100 atoms): 417 to 703 s each on 16 vCPUs (AMD EPYC)."]}